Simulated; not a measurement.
{"formula": "IrPd5", "space_group": "P-6m2", "property": "orbital make-up of the electronic states", "method": {"name": "r²SCAN, with Löwdin's projections of the states", "program": "our DFT code", "known_error": "In our tests on 61 crystals, our DFT code and VASP agreed within 0.05 eV on a centre and 1 point on a share nine times in ten, but another choice of orbitals often changes a share by 10 to 60% of itself, and typically moves a centre by 0.1 eV, or by 0.3 for an early metal's d and 0.7 for a metal's p."}, "notes": ["Our DFT code projects the states on free atoms' orbitals, made orthogonal by Löwdin's method, and our own script averages over energy, so counts and shares are approximate.", "A shell's centre is the mean energy of the middle 80% of its filled states, over all its element's atoms, and its marks are the means around their 10% and 90% points. Its count includes its share of the bonds, so a formally empty shell has one too.", "Energies are from the Fermi level, and states are counted down to −12 eV. A shell may have gaps between its marks, so its centre is a mean and needn't be a level. Weight in a distant band can pull a mark far out, and the centre too.", "Densities of states are of both spins, and are converged to about 5%, except beside narrow peaks and in dips. Those at the Fermi level are averaged over about 0.1 eV, so beside a steep edge they take in its tail.", "The rest of the states lies in shells that aren't named, such as most elements' outer s, or in no orbital, as between the atoms. Most metals' empty p shells aren't projected on, so their neighbours' counts and shares take in part of that weight.", "These states are calculated without spin–orbit coupling, which would split Ir 5d.", "The remaining notes are on the crystal's structure and ground state.", "The magnetic orders were compared without spin–orbit coupling, which is strong on Ir, and can change which is lowest.", "r²SCAN can give a metal moments that are too large, or that the real one lacks, and can choose the wrong order."], "structure": {"cell": {"a": 2.742, "c": 13.701}, "sites": [["Ir", "1a", 0, 0, 0], ["Pd", "1d", "1/3", "2/3", 0.5], ["Pd", "2g", 0, 0, 0.3322], ["Pd", "2h", "1/3", "2/3", 0.1633]], "relaxed_in": "r²SCAN", "starting_structure": "a calculated one from the Alexandria database"}, "values": {"filled_shells": {"Ir 5d": {"electrons_per_atom": 7.8, "centre_eV": -3.35, "lower_mark_eV": -5.9, "upper_mark_eV": -0.5}, "Pd 4d": {"electrons_per_atom": 9.2, "centre_eV": -2.67, "lower_mark_eV": -4.8, "upper_mark_eV": -0.5}}, "states_at_the_fermi_level_per_eV_per_atom": 1.26, "mean_states_per_eV_per_atom_in_ranges_from_the_fermi_level": {"−1.5 to 0 eV": 1.61, "−0.3 to 0 eV": 1.79, "0 to 0.3 eV": 1.21, "0 to 1.5 eV": 0.58}, "shares_at_the_fermi_level_percent": {"Pd 4d": 76, "Ir 5d": 17, "the rest": 7}, "states_at_the_fermi_level_per_eV_per_atom_of_its_element": {"Ir 5d": 1.29, "Pd 4d": 1.16}}, "ground_state": {"method": "r²SCAN", "program": "our DFT code", "energy_above_hull_meV_per_atom": 83, "magnetic_order": "ferromagnetic"}, "notes_on_the_results": {"notes": ["Within 1.5 eV of the Fermi level the density of states, per eV and atom and averaged over about 0.1 eV, is highest (2.06) at −0.25 eV. Within 1.5 eV of the Fermi level it is lowest (0.25) at +1.40 eV."]}, "run_times": {"this_property": ["Our DFT code, r²SCAN single point with density of states (6 atoms, 675 k-points, 3,645-point k-mesh for the density of states, spin-polarised): 47 s on 16 vCPUs (Intel Xeon)."]}}